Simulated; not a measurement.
{"formula": "Sr2CaIrO6", "space_group": "I4/m", "property": "Mössbauer parameters", "of": {"nucleus": "193Ir"}, "method": {"name": "r²SCAN", "program": "dft", "known_error": "These runs use the DFT code's usual PAW data, as the ground state did."}, "notes": ["The hyperfine field rests on the calculated magnetic order, leaves out its orbital and dipolar parts, which can be as large, and isn't given as a value. It has hardly been tested at this nucleus, and may be several times off.", "Spin–orbit coupling is left out, which can move the gradients at and beside Ir. In our tests it moved some heavy elements' by next to nothing, and Bi's in Bi₂Se₃ by over half.", "The gradients are those of the magnetic state, whose order, uneven filling of the orbitals or slight distortion can give a site a gradient or an asymmetry that the structure's symmetry forbids.", "The gradient at Ir depends on how its open d shell is filled, which spin–orbit coupling, left out here, can change. In our tests on four salts of Fe with nearly degenerate d orbitals, the splittings were mostly 1.6 to 3 times too large.", "The remaining notes are on the crystal's structure and ground state.", "The magnetic orders were compared without spin–orbit coupling, which is strong on Ir, and can change which is lowest.", "r²SCAN can choose the wrong magnetic order, or give one to a crystal that really has none."], "caution": "The crystal's structure or ground state is in some doubt; see the notes after the results.", "structure": {"cell": {"a": 5.744, "c": 8.324}, "sites": [["Sr", "4d", 0, 0.5, 0.25], ["Ca", "2a", 0, 0, 0], ["Ir", "2b", 0, 0, 0.5], ["O", "4e", 0, 0, 0.2684], ["O", "8h", 0.2105, 0.3319, 0]], "relaxed_in": "r²SCAN", "starting_structure": "a calculated one from the Open Quantum Materials Database"}, "values": {"sites": {"Ir": {"isomer_shift_mm_per_s": 1.05, "quadrupole_splitting_mm_per_s": 0.54, "Vzz_1e21_V_per_m2": 3.5, "asymmetry": 0, "Vzz_axis": "along c (towards a neighbouring O)", "contact_hyperfine_field_T": null}}}, "ground_state": {"method": "r²SCAN", "program": "dft", "energy_above_hull_meV_per_atom": 13, "magnetic_order": "antiferromagnetic"}, "notes_on_the_results": {"notes": ["The parameters are for atoms at rest. Velocities are for the γ ray of 73 keV. The splitting has the sign of eQVzz, for the ground level's tabulated quadrupole moment Q of +751 mb (Stone, IAEA, INDC(NDS)-0833, 2021).", "At Ir the calculation gives a contact hyperfine field of size 91.5 T.", "By Löwdin's projections in the DFT code, Ir's d orbitals hold 6.51 electrons, and dxy + dx²−y² − (dxz + dyz)/2 − dz² is +0.02, with z along the axis of Vzz. These counts move charge from anions to cations, so they compare only between sites with like neighbours, and to about 0.03 electron. A positive imbalance makes Vzz more positive, but uneven p orbitals, which aren't counted, often outweigh it.", "The isomer shift is against Ir metal, from the density at the nucleus by a straight line that is fitted to the measured shifts of 7 sites. So few sites make the known error itself unsure, and five of them are complex ions, which we calculated in salts of our own choice.", "The remaining notes are on the crystal's structure and ground state.", "The crystal lies 13 meV per atom above another structure of this formula, one from the Materials Project in space group P2_1/c.", "Without a U, the gap in r²SCAN of a compound with moments on an open d shell can be several times too narrow."]}, "run_times": {"this_property": ["r²SCAN single point with electric field gradients (20 atoms, 150 k-points, spin-polarised): 32 s on 4 vCPUs (Intel Xeon).", "r²SCAN single point (20 atoms, 150 k-points, spin-polarised): 20 s on 16 vCPUs (AMD EPYC).", "Together these used 7.5 vCPU-minutes."]}}